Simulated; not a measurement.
{"material": "amorphous SiO₂/largely crystalline HfO₂ with an oxide layer of 75% Na and 25% Sn", "family": "dipole layers between amorphous silica and largely crystalline hafnia", "design": {"dopant": "Sn", "codopant": "Na", "share": 75}, "added_cations_1e14_per_cm2": {"Na": 5.44, "Sn": 1.81}, "method": "Learned potentials made this structure. NEP89 quenched the two films, and PET-MAD relaxed them, and then, with every mass set to 25 u, melted the middle of the stack at 5000 K, held it at 3200 K for 4.5 ps, cooled it to 1400 K in 9 ps and then to 100 K, and relaxed it. r²SCAN at 500 eV (PAW, Γ point, dipole correction) then relaxed it for up to 12 steps, towards 0.12 eV/Å. Atoms tagged 0 stayed where the potentials put them, and those tagged 2 moved as one body. The undoped stacks' and crystalline oxides' values were calculated beforehand in the DFT code, with the same PAW files. A threshold shift is the vacuum step of a blank, which is the same stack with a layer of HfO₂, less this stack's.", "check_against_measurements": "This method missed its check: for six elements, differences between mean shifts were 0.32 V off, where 0.25 was allowed and predicting no change gives 0.44. That supports a large change's direction, and not its size. The other quantities are unchecked. No measured shift was compared for Na. No measured shift was compared for Sn.", "limits": "There is no silicon channel, gate metal or fixed charge, and the layer was put at the interface by hand. The potentials have no explicit long-range electrostatics. PET-MAD's energies favour large dipoles more than r²SCAN's do, so it probably exaggerates differences between layers. The slab's free faces can set its gap. The melt's height is fixed by an assumed volume for each oxide, which the added thickness mostly repeats.", "note": "This is one small glass. Its step scatters from glass to glass by 0.6 to 1.2 V, depending on the layer, so only the mean of many is a prediction. A state's shares are as the DFT code divides it among the atoms, and another division would give other shares.", "zero_of_the_shifts": "The blank only adds HfO₂ to HfO₂, which should shift nothing, yet its vacuum step lies 0.26 ± 0.05 V from that of the stack with no layer, for an unknown cause. So the zero of these shifts is unsure by about that much, and those from the blank were mostly more negative than the measured ones.", "threshold_shift_of_all_cells_V": {"mean": -1.238, "standard_error": 0.077, "cells": 121, "mean_from_the_stack_with_no_layer": -0.966}, "r2SCAN": {"vacuum_step_hafnia_less_silica_eV": 0.545, "slab_gap_eV": 3.165, "highest_filled_state_shares": {"O": 0.94, "Si": 0.0, "Hf": 0.05, "Sn": 0.0, "Na": 0.01}, "lowest_empty_state_shares": {"O": 0.65, "Si": 0.14, "Hf": 0.05, "Sn": 0.11, "Na": 0.05}, "threshold_shift_V": -1.835, "largest_force_left_eV_per_angstrom": 0.118, "dopants": {"Na": {"effective_coordination_number": 4.21, "oxygen_bond_angstrom": 2.365, "share_of_its_oxygens_on_Si": 0.5, "share_of_its_oxygens_on_Hf": 0.5}, "Sn": {"effective_coordination_number": 4.83, "oxygen_bond_angstrom": 2.025, "share_of_its_oxygens_on_Si": 0.25, "share_of_its_oxygens_on_Hf": 0.62}}, "Si_O_Si_bridges": 46, "oxygens_on_one_Si": 4, "O_O_bonds": 0}, "structure_from_the_learned_potentials": {"cell_angstrom": [10.5, 10.5, 29.0], "elements": "O Si O Si O O O Si Si Si Si O O O O O O O Si O O O O O O O O Si Si O O O Si Si Si Si O O O O O Si O Si Si O O Si O O O Si Si Si O O Si O O O O O O O O O O Si Si O O Si O O O Hf Hf O O O O Hf Hf O O Hf O O O Hf Hf O Hf O O O O O O Hf Hf Hf O Hf Hf O O O O O O O O O Hf Hf Hf O O O O Hf Hf O O O Hf O O Hf O Hf Hf O Hf O O O O Hf O O O O Sn Na Na O O O Na Na O Sn O O Na O Na", "tags": "000111001000100001110011001000101100001100001110000111111100111110111110122111221122221221111121112222111211111111122221222222111121212122122222111111111111111", "positions_angstrom": [[5.39, 8.342, 6.117], [2.246, 3.444, 6.201], [2.34, 6.485, 8.185], [2.274, 8.882, 11.873], [9.023, 5.331, 10.902], [7.644, 7.761, 12.653], [1.194, 2.421, 5.483], [0.856, 8.887, 6.699], [7.584, 4.983, 10.305], [4.861, 2.137, 6.815], [2.404, 6.354, 6.556], [0.125, 1.775, 7.808], [9.714, 9.52, 10.55], [1.341, 10.381, 6.262], [5.27, 7.155, 8.432], [6.27, 3.005, 6.827], [5.158, 4.375, 8.676], [3.152, 4.075, 10.197], [1.84, 1.369, 11.464], [5.328, 6.684, 12.859], [3.773, 2.955, 5.908], [7.704, 4.504, 8.711], [8.813, 10.336, 12.879], [3.218, 5.246, 12.653], [3.962, 6.274, 6.187], [1.108, 8.76, 8.297], [2.39, 8.122, 10.435], [6.443, 4.4, 7.68], [5.823, 9.786, 6.731], [7.312, 9.922, 6.142], [7.31, 10.493, 10.716], [1.628, 7.661, 5.961], [3.795, 6.6, 13.399], [6.014, 2.99, 12.148], [0.986, 2.712, 8.788], [5.941, 8.342, 9.288], [6.418, 5.698, 6.688], [5.719, 9.681, 8.359], [2.75, 10.48, 11.615], [0.772, 8.999, 12.479], [4.353, 1.982, 8.366], [0.433, 1.247, 6.305], [5.031, 0.62, 6.257], [8.786, 10.09, 6.694], [10.149, 10.06, 12.016], [5.474, 8.444, 10.84], [3.117, 8.026, 12.921], [1.553, 7.498, 9.198], [9.752, 8.802, 6.431], [9.444, 0.815, 5.843], [1.853, 4.984, 5.866], [2.488, 4.212, 11.687], [0.015, 5.187, 10.406], [6.35, 7.323, 11.815], [0.355, 1.015, 11.952], [2.421, 2.666, 12.268], [7.299, 0.204, 12.361], [5.014, 2.472, 10.852], [0.121, 3.906, 9.436], [8.699, 10.322, 8.31], [7.584, 8.281, 9.342], [6.633, 6.25, 10.612], [3.816, 6.392, 14.943], [0.335, 6.62, 9.748], [1.744, 1.765, 9.888], [2.088, 3.343, 7.8], [1.007, 4.841, 11.616], [8.348, 9.659, 9.72], [4.384, 3.228, 9.521], [7.042, 3.827, 11.241], [6.966, 1.742, 12.606], [5.295, 6.881, 6.831], [5.884, 9.293, 17.844], [7.773, 0.464, 23.513], [7.445, 9.214, 21.699], [4.521, 5.755, 19.328], [7.283, 0.368, 18.182], [0.344, 7.46, 19.651], [10.214, 0.469, 23.462], [4.916, 9.221, 21.503], [3.201, 9.444, 17.719], [2.163, 3.988, 17.998], [1.082, 3.964, 21.988], [2.522, 3.963, 23.515], [4.963, 7.469, 23.461], [8.918, 5.715, 23.088], [8.969, 1.52, 17.54], [7.773, 3.964, 23.517], [2.195, 2.214, 21.7], [9.921, 2.077, 19.43], [7.013, 7.499, 17.886], [0.788, 2.215, 17.925], [7.289, 4.165, 18.054], [6.06, 0.494, 19.831], [2.523, 0.464, 23.514], [8.731, 0.43, 19.748], [1.605, 3.669, 15.969], [0.859, 0.424, 19.853], [7.445, 2.216, 21.701], [3.667, 5.714, 23.089], [3.668, 9.213, 23.088], [6.332, 3.966, 21.989], [5.906, 5.662, 17.703], [10.041, 5.525, 19.353], [10.032, 9.326, 19.365], [2.195, 9.214, 21.7], [3.575, 3.925, 19.617], [3.19, 5.636, 17.792], [8.343, 6.08, 18.443], [0.864, 3.935, 19.884], [9.532, 8.785, 15.036], [6.09, 3.995, 19.828], [8.807, 3.739, 19.336], [3.539, 0.539, 19.734], [4.773, 2.28, 19.361], [1.082, 0.465, 21.989], [8.919, 2.215, 23.09], [10.214, 3.97, 23.458], [10.168, 2.222, 21.504], [6.105, 7.478, 19.754], [7.773, 7.464, 23.514], [1.083, 7.465, 21.986], [8.918, 9.214, 23.089], [2.522, 7.463, 23.512], [10.167, 9.224, 21.502], [10.166, 5.723, 21.503], [4.524, 9.201, 19.385], [3.399, 2.19, 17.747], [6.746, 7.549, 15.817], [10.247, 3.126, 16.349], [2.195, 5.713, 21.7], [2.229, 0.578, 18.22], [6.332, 7.465, 21.988], [3.541, 7.499, 19.626], [6.332, 0.464, 21.988], [6.312, 2.251, 17.868], [7.445, 5.714, 21.702], [10.214, 7.47, 23.459], [7.595, 10.467, 15.947], [3.668, 2.214, 23.09], [4.917, 2.22, 21.506], [4.963, 3.969, 23.461], [4.964, 0.466, 23.46], [4.916, 5.723, 21.504], [9.646, 10.45, 16.121], [6.052, 5.534, 14.981], [6.99, 2.129, 15.127], [5.404, 3.571, 13.471], [8.466, 8.95, 18.159], [0.477, 9.86, 17.552], [1.926, 7.471, 17.824], [4.737, 0.272, 10.273], [8.298, 3.909, 16.31], [7.61, 8.765, 14.534], [10.248, 1.55, 15.151], [6.337, 9.894, 13.368], [4.38, 8.269, 16.079], [0.34, 5.017, 17.648], [3.372, 3.938, 14.709]]}, "structure_after_r2SCAN": {"cell_angstrom": [10.5, 10.5, 29.0], "elements": "O Si O Si O O O Si Si Si Si O O O O O O O Si O O O O O O O O Si Si O O O Si Si Si Si O O O O O Si O Si Si O O Si O O O Si Si Si O O Si O O O O O O O O O O Si Si O O Si O O O Hf Hf O O O O Hf Hf O O Hf O O O Hf Hf O Hf O O O O O O Hf Hf Hf O Hf Hf O O O O O O O O O Hf Hf Hf O O O O Hf Hf O O O Hf O O Hf O Hf Hf O Hf O O O O Hf O O O O Sn Na Na O O O Na Na O Sn O O Na O Na", "tags": "000111001000100001110011001000101100001100001110000111111100111110111110122111221122221221111121112222111211111111122221222222111121212122122222111111111111111", "positions_angstrom": [[5.39, 8.342, 6.117], [2.246, 3.444, 6.201], [2.34, 6.485, 8.185], [2.306, 8.91, 11.838], [9.008, 5.31, 10.896], [7.76, 7.498, 12.365], [1.194, 2.421, 5.483], [0.856, 8.887, 6.699], [7.601, 4.806, 10.339], [4.861, 2.137, 6.815], [2.404, 6.354, 6.556], [0.125, 1.775, 7.808], [9.719, 9.496, 10.527], [1.341, 10.381, 6.262], [5.27, 7.155, 8.432], [6.27, 3.005, 6.827], [5.158, 4.375, 8.676], [3.144, 4.09, 10.181], [1.846, 1.379, 11.442], [5.358, 6.709, 12.939], [3.773, 2.955, 5.908], [7.704, 4.504, 8.711], [8.794, 10.286, 12.825], [3.241, 5.295, 12.595], [3.962, 6.274, 6.187], [1.108, 8.76, 8.297], [2.418, 8.137, 10.402], [6.443, 4.4, 7.68], [5.823, 9.786, 6.731], [7.312, 9.922, 6.142], [7.27, 10.377, 10.696], [1.628, 7.661, 5.961], [3.792, 6.626, 13.384], [6.056, 2.861, 12.069], [0.986, 2.712, 8.788], [5.941, 8.342, 9.288], [6.418, 5.698, 6.688], [5.719, 9.681, 8.359], [2.778, 10.505, 11.574], [0.808, 9.027, 12.42], [4.353, 1.982, 8.366], [0.433, 1.247, 6.305], [5.031, 0.62, 6.257], [8.786, 10.09, 6.694], [10.158, 10.07, 11.992], [5.474, 8.298, 10.823], [3.177, 8.066, 12.866], [1.553, 7.498, 9.198], [9.752, 8.802, 6.431], [9.444, 0.815, 5.843], [1.853, 4.984, 5.866], [2.504, 4.22, 11.688], [0.012, 5.179, 10.426], [6.329, 7.14, 11.752], [0.336, 1.035, 11.856], [2.432, 2.67, 12.234], [7.234, -0.022, 12.36], [5.022, 2.465, 10.784], [0.121, 3.906, 9.436], [8.699, 10.322, 8.31], [7.582, 8.219, 9.307], [6.489, 5.932, 10.667], [3.712, 6.429, 14.926], [0.349, 6.611, 9.765], [1.775, 1.77, 9.858], [2.088, 3.343, 7.8], [1.005, 4.819, 11.628], [8.353, 9.601, 9.706], [4.362, 3.239, 9.504], [7.272, 3.476, 11.17], [6.658, 1.448, 12.644], [5.295, 6.881, 6.831], [6.23, 8.486, 17.532], [8.084, -0.4, 23.132], [7.756, 8.35, 21.318], [4.869, 4.882, 18.913], [7.628, -0.459, 17.886], [0.683, 6.607, 19.274], [10.525, -0.395, 23.081], [5.227, 8.357, 21.122], [3.557, 8.652, 17.339], [2.506, 3.091, 17.672], [1.394, 3.1, 21.607], [2.833, 3.099, 23.133], [5.274, 6.605, 23.08], [9.23, 4.85, 22.707], [9.315, 0.711, 17.194], [8.084, 3.1, 23.136], [2.507, 1.35, 21.319], [10.268, 1.247, 19.064], [7.347, 6.681, 17.535], [1.131, 1.374, 17.526], [7.655, 3.354, 17.706], [6.375, -0.326, 19.477], [2.834, -0.401, 23.133], [9.08, -0.416, 19.39], [1.955, 2.847, 15.57], [1.186, -0.428, 19.47], [7.756, 1.352, 21.32], [3.978, 4.85, 22.708], [3.979, 8.349, 22.707], [6.644, 3.102, 21.608], [6.281, 4.846, 17.276], [10.394, 4.697, 18.973], [10.391, 8.46, 18.986], [2.506, 8.35, 21.319], [3.883, 3.083, 19.272], [3.633, 4.633, 17.269], [8.69, 5.258, 18.088], [1.19, 3.065, 19.498], [9.78, 8.168, 14.585], [6.401, 3.169, 19.425], [9.149, 2.904, 18.983], [3.855, -0.314, 19.383], [5.103, 1.431, 18.997], [1.393, -0.4, 21.608], [9.23, 1.351, 22.709], [10.525, 3.106, 23.077], [10.479, 1.358, 21.123], [6.415, 6.617, 19.37], [8.085, 6.6, 23.132], [1.394, 6.601, 21.605], [9.229, 8.35, 22.708], [2.834, 6.599, 23.131], [10.478, 8.36, 21.121], [10.478, 4.859, 21.122], [4.824, 8.333, 19.018], [3.744, 1.334, 17.389], [7.077, 6.899, 15.486], [10.621, 2.33, 15.954], [2.506, 4.849, 21.318], [2.564, -0.263, 17.865], [6.644, 6.6, 21.607], [3.859, 6.601, 19.13], [6.643, -0.4, 21.606], [6.656, 1.418, 17.508], [7.757, 4.85, 21.321], [10.525, 6.606, 23.078], [7.889, 9.765, 15.68], [3.979, 1.35, 22.709], [5.229, 1.356, 21.124], [5.274, 3.104, 23.08], [5.275, -0.398, 23.079], [5.228, 4.859, 21.123], [9.985, 9.699, 15.825], [6.178, 5.048, 14.828], [7.21, 1.421, 15.141], [5.456, 3.655, 13.266], [8.815, 8.113, 17.782], [0.823, 9.02, 17.172], [2.488, 6.596, 17.022], [4.752, 0.295, 10.258], [8.652, 3.088, 15.96], [7.838, 8.234, 14.278], [10.657, 0.716, 14.78], [6.416, 9.493, 13.32], [4.925, 8.264, 15.64], [0.696, 4.165, 17.275], [3.552, 4.062, 14.821]]}, "run_times": ["melt and quench of 2 cells with the learned potential PET-MAD, 64 runs (159 atoms): 3,221 to 5,228 s each on 4 vCPUs (AMD EPYC, Intel Xeon).", "r²SCAN relaxation, 124 runs (159 atoms): 97 to 925 s each on 16 vCPUs (AMD EPYC, Intel Xeon).", "HSE06 single point, 4 runs (159 atoms): 355 to 766 s each on 16 vCPUs (AMD EPYC, Intel Xeon)."]}